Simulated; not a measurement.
{"formula": "Pt5AlSb", "space_group": "P4/mmm", "property": "Mössbauer parameters", "of": {"nucleus": "121Sb"}, "method": {"name": "r²SCAN", "program": "dft", "known_error": "In our tests its isomer shifts missed 16 measured ones by 0.5 mm/s on average, and its quadrupole couplings missed 83 measured ones of various elements, three of them Sb's, by 10% in the median."}, "notes": ["The parameters are for atoms at rest. Velocities are for the γ ray of 37.13 keV. The coupling is eQVzz, for the ground level's tabulated quadrupole moment Q of −543 mb (Stone, IAEA, INDC(NDS)-0833, 2021).", "The isomer shift is against InSb, from the density at the nucleus by a straight line that is fitted to the measured shifts of 16 sites. In our tests that line put InSb itself at +0.47 mm/s, and not at zero. How well it ranks similar crystals hasn't been tested.", "Spin–orbit coupling is left out, which can move the gradients at and beside Pt and Sb. In our tests it moved some heavy elements' by next to nothing, and Bi's in Bi₂Se₃ by over half."], "structure": {"cell": {"a": 3.963, "c": 7.435}, "sites": [["Pt", "1a", 0, 0, 0], ["Pt", "4i", 0, 0.5, 0.2539], ["Al", "1c", 0.5, 0.5, 0], ["Sb", "1b", 0, 0, 0.5]], "relaxed_in": "r²SCAN", "starting_structure": "a calculated one, made by putting other elements into a structure from the Materials Project or the Crystallography Open Database and relaxing it with the learned potential PET-OMat"}, "values": {"sites": {"Sb": {"isomer_shift_mm_per_s": 2.83, "quadrupole_coupling_mm_per_s": 1.02, "Vzz_1e21_V_per_m2": -2.33, "asymmetry": 0, "Vzz_axis": "along c"}}}, "ground_state": {"method": "r²SCAN", "program": "dft", "energy_above_hull_meV_per_atom": 0, "magnetic_order": "none"}, "notes_on_the_results": {"notes": ["By Löwdin's projections, Sb's valence shell holds 1.56 s and 3.40 p electrons, of which the p orbital along the axis of Vzz holds 1.15 electrons, and the two across it 1.13 each on average. These counts move charge from anions to cations, so they compare only between sites with like neighbours, and to about 0.03 electron. In our tests an imbalance of under 0.2 electron followed the gradient poorly. In a few test crystals an s electron was worth about −19 mm/s of shift, and a p electron +1."]}, "run_times": {"this_property": ["r²SCAN single point with electric field gradients (7 atoms, 3,388 k-points): 12 s on 16 vCPUs (AMD EPYC).", "r²SCAN single point with electric field gradients (7 atoms, 1,536 k-points): 20 s on 4 vCPUs (AMD EPYC).", "r²SCAN single point (7 atoms, 810 k-points): 17 s on 4 vCPUs (AMD EPYC).", "Together these used 5.7 vCPU-minutes."]}}